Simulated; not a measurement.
{"formula": "Ni2AuAl2", "space_group": "P4/mbm", "property": "electric field gradients and quadrupole couplings", "method": {"name": "r²SCAN", "program": "our DFT code", "known_error": "These runs use's own PAW data, which differ from the ground state's."}, "notes": ["The gradients are for atoms at rest. Vzz is the tensor's principal value of largest size. A coupling is the size of eQVzz/h, for the isotope's tabulated quadrupole moment Q (Stone, IAEA, INDC(NDS)-0833, 2021).", "Spin–orbit coupling is left out, which can move the gradients at and beside Au. In our tests it moved some heavy elements' by next to nothing, and Bi's in Bi₂Se₃ by over half."], "caution": "Some of these results are doubtful; see the notes after them.", "values": {"sites": {"Ni": {"Vzz_1e21_V_per_m2": -1.78, "asymmetry": 0.95, "isotope": "61Ni", "quadrupole_coupling_size_MHz": 6.96, "highest_NQR_line_MHz": 3.97}, "Au": {"Vzz_1e21_V_per_m2": 8.55, "asymmetry": 0.0, "Vzz_axis": "along c (towards a neighbouring Au)", "isotope": "197Au", "quadrupole_coupling_size_MHz": 113, "highest_NQR_line_MHz": 56.6}, "Al": {"Vzz_1e21_V_per_m2": 2.67, "asymmetry": 0.65, "isotope": "27Al", "quadrupole_coupling_size_MHz": 9.46, "highest_NQR_line_MHz": 2.65}}}, "structure": {"cell": {"a": 6.896, "c": 2.75}, "sites": [["Ni", "4g", 0.1319, 0.6319, 0], ["Au", "2a", 0, 0, 0], ["Al", "4h", 0.3375, 0.8375, 0.5]], "relaxed_in": "r²SCAN", "starting_structure": "a calculated one from the Alexandria database"}, "ground_state": {"method": "r²SCAN", "program": "our DFT code", "energy_above_hull_meV_per_atom": 74, "magnetic_order": "none"}, "notes_on_the_results": {"notes": ["By Löwdin's projections in our DFT code, Au's d orbitals hold 9.61 electrons, and dxy + dx²−y² − (dxz + dyz)/2 − dz² is −0.04, with z along the axis of Vzz. These counts move charge from anions to cations, so they compare only between sites with like neighbours, and to about 0.03 electron. A positive imbalance makes Vzz more positive, but uneven p orbitals, which aren't counted, often outweigh it.", "The gradient at Au is less sure than the known error says. Those of linear gold(I) were 11 to 38% too small, and those of square-planar gold(III) up to 1.9 mm/s off, most of all where the measured one is near zero.", "The gradient at Ni is less sure than the known error says. In our repeats of gradients over 0.3 × 10²¹ V/m² that passed our other checks, our DFT code's and VASP's sizes differed by over a quarter at 17 of 48 sites of Ni, against 4% of the sites of most other elements.", "At Ni and Al, a coarser mesh of k-points may change the gradient by up to a quarter, or by 0.04 × 10²¹ V/m² where it is small.", "Where the asymmetry is near 1, Vzz's sign and axis say little."]}, "run_times": {"this_property": ["Our DFT code, r²SCAN single point with electric field gradients (10 atoms, 3,000 k-points): 1.8 min on 4 vCPUs (Intel Xeon).", "Our DFT code, r²SCAN single point with electric field gradients on a coarser k-mesh as a check (10 atoms, 1,400 k-points): 21 s on 4 vCPUs (AMD EPYC).", "Our DFT code, r²SCAN single point (10 atoms, 648 k-points): 24 s on 4 vCPUs (AMD EPYC).", "Together these used 10 vCPU-minutes."]}}